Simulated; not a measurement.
{"formula": "RbPbTbBr6", "space_group": "P-31c", "property": "effective masses", "method": {"name": "r²SCAN+rVV10 without spin–orbit coupling or phonons, as the bare bands' conductivity masses, averaged over each edge's carriers at 300 K", "program": "Our DFT code and BoltzTraP2 26.3.1"}, "notes": ["A carrier's mass is the harmonic mean over directions.", "The distance to the next band is the least at one k-point, among the states within 0.1 eV of the edge.", "Spin–orbit coupling on its heavy atoms can change the masses markedly.", "Real 4f levels, which are left out, can lie within the gap, and then take the place of a band edge.", "Coordinates of k are in the reciprocal axes of the conventional cell.", "The remaining notes are on the crystal's structure and ground state.", "Tb is calculated as trivalent, with its 4f electrons held in the core, so their moment and levels are left out. Its PAW file is pslibrary's, regenerated with an added f projector that was set by agreement with VASP.", "The ground state leaves out spin–orbit coupling, which may narrow its gap.", "The gap in r²SCAN+rVV10 is usually too narrow, but the 4f levels that are left out, above all Pr's and Tb's, can really lie inside a wide gap, and make the real one narrower still."], "caution": "Some of these results are doubtful; see the notes after them.", "structure": {"cell": {"a": 7.608, "c": 13.871}, "sites": [["Rb", "2b", 0, 0, 0], ["Pb", "2c", "1/3", "2/3", 0.25], ["Tb", "2d", "2/3", "1/3", 0.25], ["Br", "12i", 0.021, 0.3834, 0.6311]], "relaxed_in": "r²SCAN+rVV10", "starting_structure": "a calculated one from the Alexandria database"}, "values": {"electron_mass_mₑ": 5.2, "electron_masses_by_direction_mₑ": {"in the ab plane": 4.2, "along c": 10}, "electron_density_of_states_mass_mₑ": 9.2, "effective_density_of_conduction_states_at_300_K_per_cm3": 7e+20, "conduction_bottom_at": "near k = (0.32, 0.32, 0.31)", "distance_to_the_next_conduction_band_eV": 0.0, "hole_mass_mₑ": 9.4, "hole_masses_by_direction_mₑ": {"in the ab plane": 9.4, "along c": 9.4}, "hole_density_of_states_mass_mₑ": 14, "effective_density_of_valence_states_at_300_K_per_cm3": 1.4e+21, "valence_top_at": "near k = (0.27, 0.2, 0)", "distance_to_the_next_valence_band_eV": 0.0}, "ground_state": {"method": "r²SCAN+rVV10", "program": "our DFT code", "energy_above_hull_meV_per_atom": 35, "magnetic_order_without_4f_moments": "none"}, "notes_on_the_results": {"notes": ["Two bands meet at the conduction bottom, to within 5 meV.", "HSE06 puts the conduction bottom at Γ, so the electrons' masses may differ from these."], "on_the_method": {"known_error": "We have no test on bands as narrow as its electrons' and holes', whose masses depend strongly on the functional, and whose real carriers often hop as small polarons."}}, "run_times": {"this_property": ["Our DFT code, r²SCAN+rVV10 single point with band energies, 5 runs (18 atoms, 18 k-points): from 9 s (bands at 12 k-points) to 68 s (bands at 320 k-points) on 16 vCPUs (Intel Xeon), summing to 3.5 min.", "Our DFT code, r²SCAN+rVV10 single point with band energies (18 atoms, 18 k-points, bands at 2 k-points): 18 s on 4 vCPUs (Intel Xeon).", "BoltzTraP2, band interpolation and Boltzmann transport (18 atoms, 13 bands, 325 irreducible k-points): 4 s on 4 vCPUs (Intel Xeon).", "Together these used 57 vCPU-minutes."]}}